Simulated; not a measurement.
{"material": "amorphous Al₀.₈Er₀.₂O₁.₅ on SiGe₃", "family": "amorphous insulators on silicon, germanium and other cubic channels", "design": {"channel": "SiGe3", "host": "Al", "guest": "Er", "share": 0.2, "nitrogen": 0}, "what": "one periodic stack of amorphous Al₀.₈Er₀.₂O₁.₅ and SiGe₃(001), with two interfaces", "formula": "Al45Er11Ge64O100Si24", "method": "A stack is periodic, with two abrupt interfaces on SiGe₃(001), and has no native oxide, interlayer, hydrogen or fixed charge. The insulator has just enough extra anions to take the electrons of the faces' cut bonds. The channel is an unstrained, ordered cell of eight atoms, and not a random alloy. The insulator was melted and quenched between the faces by the learned potential PET-MAD, with every mass set to 25 u, under restraints that keep the channel whole, its back bonds free of anions, the anions apart and the film unpolarised. Then r²SCAN relaxed it for up to about eight steps at one k-point, with the channel's inner planes held, and lined up the two sides by the potentials at their atoms. The insulator's edges are medians over 6 cells of the glass alone, which PET-MAD quenched and r²SCAN relaxed. They are from PBE0 with 1/ε∞ of exact exchange, in one snapshot of PET-MAD's zero-point and 300 K vibrations. The channel's edges are HSE06's at r²SCAN's lattice, with the valence edge raised as spin–orbit coupling raises r²SCAN's. The code is our DFT code, but for the channel's lattice and spin–orbit shift and the glass's ε∞, which are VASP's.", "check_against_measurements": {"summary": "This method failed its check, against internal photoemission from one group on 12 channels and photoemission from seven groups on silicon. Between channels, a change in the insulator's conduction edge over the channel's valence edge was 0.68 eV off (root mean square), where 0.5 was allowed and predicting no change gives 0.70. A change of insulator was 0.69 eV off for electrons, against 0.64, and 0.87 for holes, against 0.92. Without silica, both were about twice as far off as predicting no change. Against internal photoemission, the conduction edges of insulators other than silica lay 0.5 eV too low on silicon, on average, and 0.5 eV too high on germanium. Barriers for holes were 0.7 eV too high on average, and Al₂O₃'s and HfO₂'s on silicon 0.9 to 2.3 eV too high. Nine of the alloy channels weren't compared, SiGe among them. The channel's gap, which the barrier for electrons subtracts, is unchecked, as are the density, the permittivity and the bonds.", "properties": {}}, "known_limit": "Where our DFT code holds a lanthanide's 4f shell in the core, it uses pslibrary's PAW files with an added f projector. That projector was set by agreement with VASP, so a repeat in VASP isn't wholly independent.", "caveats": ["The potential feels no long-range field, and it sets where the ions near the interface end up, and so the interface's dipole. Melting eight pairs again in r²SCAN moved their mean barriers by up to 0.7 eV, and the standard errors leave that out.", "A stack has a gap if r²SCAN gives it over 0.3 eV at its one k-point. The others are averaged in, and the mean is unsound if they are the majority.", "The learned potential treated Er as Y. DFT has Er with its 4f shell in the core, so the edges leave out any 4f levels.", "By our own rule, a cell is partly crystallised if its cations' strongest Bragg peak is over half a perfect crystal's. Glassy ones have 0.15 to 0.4 of it, and some lie between.", "The hybrid's gaps of these glasses can miss those of real films by about 2 eV either way. Silica's is 9.9 eV against a measured 8.9 (Afanas'ev and Stesmans, 2000)."], "this_stack": {"electron_barrier_ev": 1.751, "hole_barrier_ev": 4.266, "r2scan_gap_at_one_k_point_ev": 0.996}, "mean_of_all_stacks": {"electron_barrier_ev": 2.297, "hole_barrier_ev": 3.719, "percent_with_a_gap": 90.0}, "partly_crystallised": false, "strongest_bragg_peak_of_the_cations": 0.192, "mean_atom_of_the_channel_faces": {"bonds_to_insulator_anions": 2.0, "bonds_to_insulator_cations": 0.0, "bonds_along_the_face": 0.0, "share_with_under_four_bonds": 0.062}, "largest_force_left_ev_angstrom": 0.028, "quench_ps": 14.1, "structure_from_learned_potential": {"lattice_angstrom": [[11.229, 0.0, 0.0], [0.0, 11.229, 0.0], [0.0, 0.0, 32.3]], "sites_fractional": [["Ge", 0.9819, 0.9805, 0.4326], ["Ge", 0.2665, 0.2674, 0.4385], ["Ge", 0.9754, 0.5032, 0.4341], ["Ge", 0.2766, 0.7878, 0.4331], ["Ge", 0.5051, 0.9875, 0.4372], ["Ge", 0.7759, 0.2774, 0.436], ["Ge", 0.4794, 0.4877, 0.4387], ["Ge", 0.7688, 0.7704, 0.4211], ["Ge", 0.3794, 0.1279, 0.3948], ["Ge", 0.3738, 0.6284, 0.3927], ["Ge", 0.8753, 0.1293, 0.3914], ["Ge", 0.8748, 0.6242, 0.3834], ["Si", 0.1287, 0.3854, 0.3951], ["Si", 0.1316, 0.8861, 0.3898], ["Si", 0.6287, 0.3861, 0.3945], ["Si", 0.628, 0.888, 0.3855], ["Si", 0.2554, 0.0063, 0.3487], ["Si", 0.2494, 0.503, 0.3497], ["Si", 0.7533, 0.0086, 0.3464], ["Si", 0.7452, 0.4969, 0.3468], ["Ge", 0.0067, 0.2562, 0.3502], ["Ge", 0.0102, 0.7555, 0.3471], ["Ge", 0.5062, 0.2541, 0.3508], ["Ge", 0.5018, 0.7512, 0.3482], ["Ge", 0.1264, 0.1236, 0.3042], ["Ge", 0.3736, 0.3764, 0.3042], ["Ge", 0.1264, 0.6236, 0.3042], ["Ge", 0.3736, 0.8764, 0.3042], ["Ge", 0.6264, 0.1236, 0.3042], ["Ge", 0.8736, 0.3764, 0.3042], ["Ge", 0.6264, 0.6236, 0.3042], ["Ge", 0.8736, 0.8764, 0.3042], ["Ge", 0.0014, 0.9986, 0.2598], ["Ge", 0.2486, 0.2514, 0.2598], ["Ge", 0.0014, 0.4986, 0.2598], ["Ge", 0.2486, 0.7514, 0.2598], ["Ge", 0.5014, 0.9986, 0.2598], ["Ge", 0.7486, 0.2514, 0.2598], ["Ge", 0.5014, 0.4986, 0.2598], ["Ge", 0.7486, 0.7514, 0.2598], ["Ge", 0.3736, 0.1236, 0.2163], ["Ge", 0.3736, 0.6236, 0.2163], ["Ge", 0.8736, 0.1236, 0.2163], ["Ge", 0.8736, 0.6236, 0.2163], ["Si", 0.1264, 0.3764, 0.2163], ["Si", 0.1264, 0.8764, 0.2163], ["Si", 0.6264, 0.3764, 0.2163], ["Si", 0.6264, 0.8764, 0.2163], ["Si", 0.2486, 0.9986, 0.1738], ["Si", 0.2486, 0.4986, 0.1738], ["Si", 0.7486, 0.9986, 0.1738], ["Si", 0.7486, 0.4986, 0.1738], ["Ge", 0.0014, 0.2514, 0.1738], ["Ge", 0.0014, 0.7514, 0.1738], ["Ge", 0.5014, 0.2514, 0.1738], ["Ge", 0.5014, 0.7514, 0.1738], ["Ge", 0.1264, 0.1236, 0.1304], ["Ge", 0.3736, 0.3764, 0.1304], ["Ge", 0.1264, 0.6236, 0.1304], ["Ge", 0.3736, 0.8764, 0.1304], ["Ge", 0.6264, 0.1236, 0.1304], ["Ge", 0.8736, 0.3764, 0.1304], ["Ge", 0.6264, 0.6236, 0.1304], ["Ge", 0.8736, 0.8764, 0.1304], ["Ge", 0.9995, 0.0024, 0.0844], ["Ge", 0.2448, 0.2488, 0.0846], ["Ge", 0.006, 0.4992, 0.0844], ["Ge", 0.2489, 0.7501, 0.0858], ["Ge", 0.5011, 0.0046, 0.0846], ["Ge", 0.7486, 0.2512, 0.0834], ["Ge", 0.5091, 0.4984, 0.0861], ["Ge", 0.7481, 0.7491, 0.0847], ["Ge", 0.3668, 0.1235, 0.0391], ["Ge", 0.3831, 0.6224, 0.0446], ["Ge", 0.8712, 0.1263, 0.0376], ["Ge", 0.8757, 0.619, 0.0395], ["Si", 0.1373, 0.3835, 0.0397], ["Si", 0.15, 0.8981, 0.0441], ["Si", 0.6397, 0.3919, 0.0396], ["Si", 0.6336, 0.8849, 0.0423], ["Si", 0.3214, 0.9921, 0.9797], ["Si", 0.2811, 0.4957, 0.9987], ["Si", 0.7758, 0.9721, 0.9952], ["Si", 0.773, 0.4898, 0.9896], ["Ge", 0.9787, 0.2872, 0.9986], ["Ge", 0.9942, 0.7856, 0.0147], ["Ge", 0.4833, 0.2861, 0.0041], ["Ge", 0.4886, 0.7722, 0.0027], ["O", 0.0711, 0.3131, 0.8468], ["Er", 0.097, 0.4957, 0.7167], ["Er", 0.1921, 0.551, 0.5816], ["O", 0.1184, 0.3899, 0.7721], ["Al", 0.0749, 0.9776, 0.8547], ["Al", 0.4999, 0.8683, 0.7124], ["Al", 0.4887, 0.5953, 0.8401], ["O", 0.8962, 0.4538, 0.853], ["Al", 0.3317, 0.7988, 0.8615], ["Er", 0.0498, 0.1809, 0.7591], ["O", 0.7227, 0.213, 0.4811], ["O", 0.1873, 0.0268, 0.966], ["O", 0.5197, 0.0204, 0.7054], ["O", 0.5208, 0.5689, 0.8946], ["O", 0.6935, 0.7052, 0.4617], ["O", 0.0299, 0.2162, 0.5482], ["O", 0.607, 0.7722, 0.6845], ["O", 0.8136, 0.7038, 0.5437], ["O", 0.2048, 0.2284, 0.7226], ["Er", 0.286, 0.0588, 0.6976], ["O", 0.0355, 0.2426, 0.9488], ["O", 0.6748, 0.8407, 0.5878], ["Al", 0.3642, 0.521, 0.6537], ["Al", 0.6353, 0.6608, 0.9197], ["O", 0.2902, 0.4685, 0.6998], ["Er", 0.7409, 0.2175, 0.785], ["Al", 0.7513, 0.2529, 0.5853], ["O", 0.7156, 0.0054, 0.9525], ["O", 0.6089, 0.6612, 0.8181], ["Al", 0.4084, 0.2098, 0.7889], ["O", 0.8038, 0.361, 0.5545], ["O", 0.8735, 0.0747, 0.7754], ["Al", 0.4308, 0.1723, 0.917], ["O", 0.9288, 0.5429, 0.7616], ["O", 0.2029, 0.5793, 0.9702], ["O", 0.0442, 0.6086, 0.9088], ["O", 0.7152, 0.7736, 0.8909], ["O", 0.3002, 0.4177, 0.6187], ["O", 0.5857, 0.9999, 0.4859], ["Al", 0.9727, 0.5877, 0.8638], ["O", 0.8657, 0.3982, 0.6887], ["Al", 0.7393, 0.8552, 0.6698], ["O", 0.1146, 0.7665, 0.6095], ["Al", 0.667, 0.0567, 0.6963], ["O", 0.8561, 0.7828, 0.6416], ["O", 0.4978, 0.8257, 0.7643], ["O", 0.8924, 0.3767, 0.4564], ["O", 0.7441, 0.5764, 0.7071], ["O", 0.2297, 0.7512, 0.4824], ["O", 0.3563, 0.2245, 0.664], ["O", 0.3539, 0.0721, 0.771], ["Al", 0.6955, 0.091, 0.5109], ["O", 0.8656, 0.3857, 0.9719], ["O", 0.3489, 0.6723, 0.8256], ["Al", 0.5805, 0.8105, 0.8105], ["O", 0.2702, 0.1962, 0.9052], ["O", 0.3875, 0.4233, 0.9703], ["O", 0.2926, 0.6539, 0.6421], ["Al", 0.4737, 0.6014, 0.5337], ["O", 0.0222, 0.0325, 0.4814], ["O", 0.9389, 0.9143, 0.8564], ["O", 0.7593, 0.9322, 0.7182], ["O", 0.7315, 0.8754, 0.8081], ["O", 0.5352, 0.103, 0.8829], ["O", 0.9895, 0.5929, 0.6646], ["Al", 0.9598, 0.6759, 0.5258], ["Al", 0.2496, 0.8034, 0.6536], ["O", 0.0733, 0.1043, 0.8868], ["O", 0.4312, 0.3177, 0.7475], ["Al", 0.9918, 0.4224, 0.8057], ["O", 0.2605, 0.9568, 0.6349], ["O", 0.4105, 0.0217, 0.9415], ["O", 0.299, 0.2587, 0.824], ["Al", 0.5891, 0.2344, 0.8615], ["Al", 0.627, 0.9902, 0.5973], ["O", 0.3539, 0.8593, 0.9951], ["O", 0.2638, 0.9013, 0.5539], ["O", 0.0189, 0.0042, 0.5776], ["Al", 0.0117, 0.1588, 0.5987], ["O", 0.3796, 0.3702, 0.4512], ["Er", 0.3323, 0.703, 0.7564], ["Al", 0.1455, 0.1395, 0.9335], ["Al", 0.842, 0.544, 0.6653], ["Er", 0.6689, 0.8167, 0.5136], ["O", 0.9855, 0.5768, 0.4829], ["O", 0.6725, 0.4019, 0.7614], ["O", 0.8004, 0.9777, 0.5204], ["O", 0.2191, 0.8606, 0.7688], ["O", 0.2829, 0.4926, 0.8925], ["O", 0.5257, 0.5263, 0.6572], ["Al", 0.1144, 0.8766, 0.5717], ["O", 0.488, 0.7617, 0.5245], ["O", 0.5492, 0.7607, 0.9509], ["O", 0.0192, 0.8231, 0.5313], ["Al", 0.1965, 0.6151, 0.9176], ["Al", 0.2522, 0.9857, 0.7978], ["O", 0.0078, 0.5728, 0.5629], ["O", 0.2295, 0.9181, 0.8483], ["O", 0.4781, 0.0015, 0.5939], ["Al", 0.0107, 0.7417, 0.6494], ["Er", 0.2487, 0.4522, 0.8262], ["O", 0.5121, 0.5352, 0.4875], ["O", 0.7508, 0.5798, 0.6222], ["Al", 0.7719, 0.7201, 0.5949], ["O", 0.3539, 0.8286, 0.6974], ["O", 0.6969, 0.995, 0.647], ["Al", 0.1857, 0.2405, 0.5355], ["O", 0.0789, 0.563, 0.8231], ["Al", 0.3311, 0.7831, 0.5226], ["O", 0.2227, 0.2045, 0.485], ["Al", 0.8357, 0.9256, 0.768], ["Er", 0.5786, 0.9339, 0.9116], ["Al", 0.2628, 0.263, 0.6212], ["O", 0.1345, 0.6551, 0.7505], ["O", 0.5236, 0.22, 0.9588], ["O", 0.4829, 0.8535, 0.8538], ["O", 0.3222, 0.6376, 0.5465], ["O", 0.1026, 0.0188, 0.7251], ["Al", 0.954, 0.9716, 0.5247], ["O", 0.5537, 0.2154, 0.8084], ["Er", 0.9118, 0.296, 0.8896], ["Al", 0.8213, 0.814, 0.8515], ["O", 0.8949, 0.3275, 0.7731], ["Al", 0.6229, 0.4821, 0.6143], ["O", 0.5515, 0.5336, 0.5724], ["O", 0.8816, 0.8607, 0.446], ["O", 0.6829, 0.3366, 0.6282], ["O", 0.6775, 0.1226, 0.5663], ["Al", 0.3236, 0.3157, 0.7078], ["O", 0.1162, 0.2194, 0.6322], ["O", 0.7136, 0.5597, 0.9514], ["O", 0.3918, 0.8859, 0.4529], ["Al", 0.1814, 0.1992, 0.8544], ["O", 0.8871, 0.8782, 0.9891], ["O", 0.9038, 0.6943, 0.8316], ["O", 0.7312, 0.1931, 0.7053], ["O", 0.4482, 0.4662, 0.8126], ["Al", 0.7923, 0.2758, 0.6644], ["O", 0.28, 0.1663, 0.5753], ["O", 0.1706, 0.3936, 0.5433], ["Al", 0.0936, 0.8657, 0.7355], ["Al", 0.3298, 0.0139, 0.5884], ["O", 0.2762, 0.7413, 0.906], ["O", 0.8663, 0.2005, 0.6218], ["Al", 0.9998, 0.6696, 0.7852], ["O", 0.4818, 0.321, 0.8901], ["O", 0.9595, 0.8204, 0.7618], ["Al", 0.5939, 0.6153, 0.6975], ["Er", 0.9667, 0.4011, 0.528], ["O", 0.1307, 0.0833, 0.8133], ["O", 0.4944, 0.578, 0.737], ["Al", 0.522, 0.4431, 0.7651], ["Al", 0.4224, 0.4493, 0.9133], ["O", 0.1089, 0.8072, 0.6849], ["Al", 0.8088, 0.4552, 0.7426], ["O", 0.7465, 0.2436, 0.8573]]}, "structure_after_r2scan": {"lattice_angstrom": [[11.229, 0.0, 0.0], [0.0, 11.229, 0.0], [0.0, 0.0, 32.3]], "sites_fractional": [["Ge", 0.9821, 0.9743, 0.4329], ["Ge", 0.2632, 0.2636, 0.4383], ["Ge", 0.9696, 0.4932, 0.4348], ["Ge", 0.2739, 0.7795, 0.4322], ["Ge", 0.5009, 0.9796, 0.4356], ["Ge", 0.7726, 0.2666, 0.4358], ["Ge", 0.4773, 0.479, 0.4383], ["Ge", 0.7666, 0.7667, 0.4221], ["Ge", 0.3763, 0.1248, 0.395], ["Ge", 0.3737, 0.6219, 0.3929], ["Ge", 0.8756, 0.1234, 0.3914], ["Ge", 0.8718, 0.6193, 0.3846], ["Si", 0.127, 0.3827, 0.3959], ["Si", 0.1316, 0.8821, 0.3902], ["Si", 0.6286, 0.3813, 0.3952], ["Si", 0.6291, 0.8842, 0.3855], ["Si", 0.2534, 0.0033, 0.3482], ["Si", 0.2476, 0.5006, 0.3493], ["Si", 0.7519, 0.0061, 0.346], ["Si", 0.7435, 0.4944, 0.3466], ["Ge", 0.0051, 0.2548, 0.35], ["Ge", 0.0077, 0.7527, 0.3475], ["Ge", 0.5048, 0.2521, 0.3506], ["Ge", 0.5006, 0.7491, 0.3481], ["Ge", 0.1264, 0.1236, 0.3042], ["Ge", 0.3736, 0.3764, 0.3042], ["Ge", 0.1264, 0.6236, 0.3042], ["Ge", 0.3736, 0.8764, 0.3042], ["Ge", 0.6264, 0.1236, 0.3042], ["Ge", 0.8736, 0.3764, 0.3042], ["Ge", 0.6264, 0.6236, 0.3042], ["Ge", 0.8736, 0.8764, 0.3042], ["Ge", 0.0014, 0.9986, 0.2598], ["Ge", 0.2486, 0.2514, 0.2598], ["Ge", 0.0014, 0.4986, 0.2598], ["Ge", 0.2486, 0.7514, 0.2598], ["Ge", 0.5014, 0.9986, 0.2598], ["Ge", 0.7486, 0.2514, 0.2598], ["Ge", 0.5014, 0.4986, 0.2598], ["Ge", 0.7486, 0.7514, 0.2598], ["Ge", 0.3736, 0.1236, 0.2163], ["Ge", 0.3736, 0.6236, 0.2163], ["Ge", 0.8736, 0.1236, 0.2163], ["Ge", 0.8736, 0.6236, 0.2163], ["Si", 0.1264, 0.3764, 0.2163], ["Si", 0.1264, 0.8764, 0.2163], ["Si", 0.6264, 0.3764, 0.2163], ["Si", 0.6264, 0.8764, 0.2163], ["Si", 0.2486, 0.9986, 0.1738], ["Si", 0.2486, 0.4986, 0.1738], ["Si", 0.7486, 0.9986, 0.1738], ["Si", 0.7486, 0.4986, 0.1738], ["Ge", 0.0014, 0.2514, 0.1738], ["Ge", 0.0014, 0.7514, 0.1738], ["Ge", 0.5014, 0.2514, 0.1738], ["Ge", 0.5014, 0.7514, 0.1738], ["Ge", 0.1264, 0.1236, 0.1304], ["Ge", 0.3736, 0.3764, 0.1304], ["Ge", 0.1264, 0.6236, 0.1304], ["Ge", 0.3736, 0.8764, 0.1304], ["Ge", 0.6264, 0.1236, 0.1304], ["Ge", 0.8736, 0.3764, 0.1304], ["Ge", 0.6264, 0.6236, 0.1304], ["Ge", 0.8736, 0.8764, 0.1304], ["Ge", 0.9952, 0.0039, 0.0849], ["Ge", 0.2437, 0.247, 0.0846], ["Ge", 0.0045, 0.4993, 0.0844], ["Ge", 0.2475, 0.7496, 0.0864], ["Ge", 0.5015, 0.0027, 0.0852], ["Ge", 0.7471, 0.2518, 0.0839], ["Ge", 0.507, 0.499, 0.0864], ["Ge", 0.7489, 0.7473, 0.0851], ["Ge", 0.3643, 0.1184, 0.04], ["Ge", 0.377, 0.6183, 0.0443], ["Ge", 0.8645, 0.1241, 0.037], ["Ge", 0.8754, 0.6193, 0.0387], ["Si", 0.1332, 0.3791, 0.0394], ["Si", 0.1494, 0.9004, 0.0457], ["Si", 0.6363, 0.3904, 0.0398], ["Si", 0.6302, 0.8792, 0.0428], ["Si", 0.3163, 0.9893, 0.9817], ["Si", 0.2752, 0.4902, 0.9982], ["Si", 0.768, 0.9675, 0.9955], ["Si", 0.7685, 0.4882, 0.9909], ["Ge", 0.9737, 0.2836, 0.9984], ["Ge", 0.9895, 0.7937, 0.0183], ["Ge", 0.4844, 0.2764, 0.0054], ["Ge", 0.4832, 0.7681, 0.0035], ["O", 0.0602, 0.2989, 0.8466], ["Er", 0.0823, 0.4869, 0.7177], ["Er", 0.1779, 0.5333, 0.5808], ["O", 0.1031, 0.3754, 0.7711], ["Al", 0.0627, 0.965, 0.8554], ["Al", 0.482, 0.8523, 0.7131], ["Al", 0.4733, 0.5833, 0.8406], ["O", 0.8855, 0.4383, 0.8544], ["Al", 0.3218, 0.7898, 0.8622], ["Er", 0.0357, 0.1657, 0.7591], ["O", 0.7198, 0.1998, 0.4809], ["O", 0.1825, 0.0236, 0.967], ["O", 0.4988, 0.0042, 0.705], ["O", 0.5091, 0.5586, 0.8952], ["O", 0.6897, 0.7068, 0.4633], ["O", 0.0147, 0.2051, 0.5484], ["O", 0.5888, 0.7574, 0.6848], ["O", 0.7967, 0.6907, 0.5448], ["O", 0.1946, 0.2067, 0.7256], ["Er", 0.273, 0.0431, 0.699], ["O", 0.0244, 0.2359, 0.9477], ["O", 0.6584, 0.8274, 0.5893], ["Al", 0.345, 0.5049, 0.6539], ["Al", 0.6236, 0.6518, 0.9203], ["O", 0.2696, 0.45, 0.6995], ["Er", 0.7277, 0.204, 0.7846], ["Al", 0.7376, 0.2409, 0.5851], ["O", 0.7052, 0.9943, 0.9524], ["O", 0.5932, 0.6486, 0.8183], ["Al", 0.3958, 0.1948, 0.7888], ["O", 0.7937, 0.3492, 0.5553], ["O", 0.8587, 0.0617, 0.7745], ["Al", 0.4235, 0.1627, 0.9172], ["O", 0.9133, 0.5293, 0.7616], ["O", 0.1952, 0.5715, 0.9697], ["O", 0.0364, 0.602, 0.9077], ["O", 0.7027, 0.7643, 0.891], ["O", 0.2824, 0.4019, 0.6184], ["O", 0.5769, 0.9883, 0.4855], ["Al", 0.961, 0.5733, 0.8642], ["O", 0.845, 0.3831, 0.6895], ["Al", 0.7195, 0.8424, 0.6694], ["O", 0.0971, 0.7541, 0.6108], ["Al", 0.6466, 0.0427, 0.6968], ["O", 0.8387, 0.7688, 0.6425], ["O", 0.481, 0.8129, 0.7653], ["O", 0.89, 0.3639, 0.4571], ["O", 0.7253, 0.5615, 0.7079], ["O", 0.2227, 0.7467, 0.4815], ["O", 0.3363, 0.2067, 0.6645], ["O", 0.3421, 0.056, 0.7718], ["Al", 0.6866, 0.0784, 0.5103], ["O", 0.861, 0.3837, 0.9735], ["O", 0.3359, 0.6645, 0.826], ["Al", 0.5667, 0.798, 0.8111], ["O", 0.2614, 0.1856, 0.9048], ["O", 0.3794, 0.4181, 0.9696], ["O", 0.2738, 0.6376, 0.6419], ["Al", 0.4591, 0.5872, 0.5335], ["O", 0.0142, 0.0219, 0.4832], ["O", 0.927, 0.9012, 0.8562], ["O", 0.7397, 0.9178, 0.7184], ["O", 0.7187, 0.8611, 0.8082], ["O", 0.5293, 0.0918, 0.8838], ["O", 0.9707, 0.578, 0.6663], ["Al", 0.9428, 0.6611, 0.5271], ["Al", 0.2327, 0.7871, 0.6545], ["O", 0.0635, 0.0921, 0.8873], ["O", 0.4164, 0.3036, 0.7476], ["Al", 0.9782, 0.4078, 0.8055], ["O", 0.2493, 0.9415, 0.6368], ["O", 0.405, 0.0145, 0.9427], ["O", 0.2859, 0.2457, 0.8236], ["Al", 0.5801, 0.2219, 0.861], ["Al", 0.612, 0.979, 0.5971], ["O", 0.3492, 0.8551, 0.9961], ["O", 0.2479, 0.8847, 0.5558], ["O", 0.0045, 0.9912, 0.5775], ["Al", 0.9951, 0.1459, 0.5985], ["O", 0.3803, 0.3604, 0.4524], ["Er", 0.3174, 0.6915, 0.7581], ["Al", 0.1363, 0.1319, 0.9337], ["Al", 0.8232, 0.5287, 0.6661], ["Er", 0.6516, 0.807, 0.5149], ["O", 0.9723, 0.5641, 0.4843], ["O", 0.6561, 0.3881, 0.7629], ["O", 0.7869, 0.9613, 0.5207], ["O", 0.2034, 0.8468, 0.7695], ["O", 0.2722, 0.4812, 0.8913], ["O", 0.5071, 0.5108, 0.6577], ["Al", 0.0974, 0.8623, 0.5725], ["O", 0.473, 0.7485, 0.5265], ["O", 0.5393, 0.7539, 0.9512], ["O", 0.0044, 0.8075, 0.5321], ["Al", 0.1879, 0.6053, 0.9172], ["Al", 0.2375, 0.9724, 0.7978], ["O", 0.9936, 0.5573, 0.5638], ["O", 0.2172, 0.907, 0.8486], ["O", 0.4635, 0.9909, 0.592], ["Al", 0.9936, 0.7259, 0.6504], ["Er", 0.2337, 0.4356, 0.8264], ["O", 0.5087, 0.5311, 0.487], ["O", 0.7315, 0.5663, 0.6232], ["Al", 0.7545, 0.7061, 0.5957], ["O", 0.3363, 0.8094, 0.6989], ["O", 0.678, 0.9834, 0.6473], ["Al", 0.1705, 0.2265, 0.5348], ["O", 0.0649, 0.5459, 0.8231], ["Al", 0.3163, 0.7682, 0.524], ["O", 0.2147, 0.1985, 0.4843], ["Al", 0.8198, 0.9123, 0.7675], ["Er", 0.568, 0.9235, 0.9125], ["Al", 0.2444, 0.2473, 0.6215], ["O", 0.1225, 0.6394, 0.7523], ["O", 0.5164, 0.2162, 0.9583], ["O", 0.4725, 0.8441, 0.8548], ["O", 0.3052, 0.6197, 0.5452], ["O", 0.0889, 0.0047, 0.7256], ["Al", 0.9406, 0.9555, 0.5242], ["O", 0.5418, 0.1996, 0.8081], ["Er", 0.9027, 0.2792, 0.8879], ["Al", 0.8089, 0.8011, 0.8516], ["O", 0.8797, 0.3132, 0.7738], ["Al", 0.6042, 0.4674, 0.6147], ["O", 0.5314, 0.5161, 0.5729], ["O", 0.8842, 0.8528, 0.4453], ["O", 0.6653, 0.322, 0.6282], ["O", 0.6651, 0.1099, 0.5659], ["Al", 0.3063, 0.299, 0.7085], ["O", 0.0975, 0.2072, 0.6328], ["O", 0.7052, 0.5543, 0.9524], ["O", 0.392, 0.8744, 0.4505], ["Al", 0.1707, 0.1853, 0.8543], ["O", 0.8835, 0.8792, 0.9896], ["O", 0.8907, 0.6795, 0.832], ["O", 0.7118, 0.1788, 0.7062], ["O", 0.4288, 0.4556, 0.8124], ["Al", 0.7732, 0.2603, 0.6649], ["O", 0.2611, 0.1502, 0.5758], ["O", 0.1552, 0.3799, 0.5433], ["Al", 0.0786, 0.8522, 0.7359], ["Al", 0.314, 0.9987, 0.5893], ["O", 0.269, 0.7312, 0.9066], ["O", 0.8494, 0.1865, 0.6223], ["Al", 0.9846, 0.6555, 0.7855], ["O", 0.4727, 0.3101, 0.8893], ["O", 0.944, 0.8061, 0.7618], ["Al", 0.5753, 0.6007, 0.6978], ["Er", 0.9541, 0.3888, 0.5279], ["O", 0.1161, 0.0704, 0.8132], ["O", 0.475, 0.5645, 0.7372], ["Al", 0.5049, 0.4299, 0.7653], ["Al", 0.4116, 0.4377, 0.9132], ["O", 0.0926, 0.7898, 0.6861], ["Al", 0.7919, 0.4413, 0.7432], ["O", 0.738, 0.2296, 0.8555]]}, "definitions": "The barrier for holes is the channel's valence edge less the insulator's, and that for electrons is the insulator's conduction edge less the channel's. By our own rule, the glass's valence edge passes over one filled level for every 20 anions, which in oxides usually puts it 0.2 to 0.7 eV under the highest, and with nitrogen can put it further. Its conduction edge passes over up to as many empty levels that are spread over fewer than ten atoms.", "run_times": ["r²SCAN and HSE06 on the channel's crystal in our DFT code (8 atoms): 227 s on 16 vCPUs (AMD EPYC).", "melt, quench and vibrations of the glass with PET-MAD, 6 runs (115 atoms): 2,138 to 3,420 s each on 4 vCPUs (AMD EPYC).", "r²SCAN relaxation of the glass in our DFT code, 6 runs (115 atoms): 118 to 234 s each on 16 vCPUs (AMD EPYC, Intel Xeon).", "levels of the glass in our DFT code, once with HSE06 and twice with dielectric-dependent PBE0, 6 runs (115 atoms): 159 to 412 s each on 16 vCPUs (AMD EPYC, Intel Xeon).", "melt and quench of the insulator on the channel with PET-MAD, 10 runs (244 atoms): 983 to 1,603 s each on 16 vCPUs (AMD EPYC, Intel Xeon).", "r²SCAN relaxation of the stack in our DFT code, 10 runs (244 atoms): 220 to 540 s each on 16 vCPUs (AMD EPYC, Intel Xeon)."]}